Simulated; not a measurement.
{"material": "Sb(0001) on TaN-ended Ta₂N(10−11) (ε-Fe₂N structure)", "family": "metal films on conducting carbides and nitrides", "design": {"metal": "Sb(0001)", "substrate": "Ta2N(10-11):TaN"}, "interface": "Sb(0001) on TaN-ended Ta₂N(10−11) (ε-Fe₂N structure)", "metal_structure": "α-arsenic", "model": "A clean film on a clean face, at 0 K. It is strained to a common cell with at least six of its atoms to a layer, and never to a smaller one or a multiple of that, even where the two lattices match, so it usually meets the face at many different sites. The work of adhesion is the work to part them, or twice the metal's surface energy if that is less. The contact angle follows from it by the Young–Dupré equation.", "method": "r²SCAN+rVV10 with PAW at 450 eV, in the DFT code. The learned potential PET-MAD searched for the face's reconstruction and the film's placing, and DFT relaxed the lowest that it found, with the ceramic's lower half held and the film's outer layers rigid. There is no dipole correction. Each material's crystal and surface energy, and an insulator's band edges, were calculated once beforehand, and aren't among this design's timed runs.", "check_against_measurements": {"summary": "The work of adhesion was compared with published wetting, mostly read at second hand (Samsonov 1980, Xiao 1996, Nicholas 1998, Frage 2002, and others). Nearly all is of liquid drops, whose works were divided by 0.78, the median ratio of the liquids' measured tensions to the calculated surface energies. Only six pairs on these crystals were scored, too few for a verdict. Changes between Ag, Cu, Co and Ni on TiN were 0.89 J/m² off, against 1.68 for predicting none. The one change of substrate was 2.7 J/m² off, against a single doubtful angle for Co on ZrN, so the least change is supported only for a change of metal. On TiN and TiC, Ag, Cu, Co and Sn came out 0.5 to 1.2 J/m² too high. Pairs that reacted in the laboratory or were disputed were left out, though some are allowed here, such as Co on TiC. The angle was not scored, and the height is unchecked. Those six are all on the rock salt structure. Two that were found later, Cu on Mo₂C and Ag on Ti₂SnC, were missed by 0.1 and 0.2 J/m². The second was calculated to wet fully, so its value is just twice silver's surface energy. The other structures are unchecked, as are films of Sb, Bi and compounds.", "properties": {"work of adhesion": {"bar": "missed, with an error in a change of 1.30 J/m² where at most 0.45 was allowed, on 4 independent changes where 8 were needed", "least_change_taken_as_resolved": "1.5 J/m²"}}}, "warnings": ["This face's ending names its highest atoms, or an ionic crystal's highest cation, which needn't make up its whole outer plane.", "To fit the cell, the film is strained by over 7% in one direction, far more than a thick film would hold. The work to part is that strained film's, while the metal's surface energy, which sets the contact angle and caps the work of adhesion, is the unstrained one."], "caution": "Some of these results are doubtful; see the notes after them.", "work_of_adhesion_J_per_m2": 0.6, "work_to_part_J_per_m2": 1.39, "work_to_part_before_sides_relax_J_per_m2": 2.13, "work_to_part_by_PET_MAD_J_per_m2": 0.99, "given_back_as_sides_relax_J_per_m2": {"film": 0.49, "ceramic": 0.25}, "contact_angle_degrees": 0, "metal_surface_energy_J_per_m2": 0.3, "ceramic_surface_energy_mean_of_both_faces_J_per_m2": 3.28, "first_layer_above_highest_ceramic_atom_angstrom": 1.93, "first_layer_to_nearest_ceramic_atom": {"Sb–Ta": {"least_angstrom": 2.83, "mean_angstrom": 2.93, "film_atoms": 9, "film_atoms_near_the_least": 9, "near_means_within_angstrom": 0.35}, "Sb–N": {"least_angstrom": 2.73, "mean_angstrom": 3.19, "film_atoms": 9, "film_atoms_near_the_least": 4, "near_means_within_angstrom": 0.35}}, "in_the_top_angstrom_of_a_cell_of_the_bare_face": "2 N and 2 Ta", "area_angstrom2": 141.8, "film_principal_strains": [0.0721, -0.0938], "angle_as_laid_between_film_shortest_in_plane_bond_and_face_shortest_repeat_degrees": 30.4, "k_mesh": [4, 2, 1], "crystals": ["Ta₂N is indexed in P-31m, with a = 5.279 Å, c = 4.921 Å, as DFT relaxed it. It started from the Materials Project's entry mp-1079438, which PET-MAD relaxed first.", "Sb is indexed in R-3m, with a = 4.328 Å, c = 11.344 Å, as DFT relaxed it. It started from the Crystallography Open Database's entry 9009655, which PET-MAD relaxed first."], "structure_relaxed_by_PET_MAD": {"cell_angstrom": [[-5.286, 4.913, 0.0], [-13.009, -14.74, 0.0], [0.0, 0.0, 31.774]], "elements": ["Ta", "Ta", "Ta", "Ta", "Ta", "Ta", "Ta", "Ta", "Ta", "Ta", "Ta", "Ta", "N", "N", "N", "N", "Ta", "Ta", "Ta", "Ta", "N", "N", "N", "N", "Ta", "Ta", "Ta", "Ta", "N", "N", "N", "N", "Ta", "Ta", "Ta", "Ta", "Ta", "Ta", "Ta", "Ta", "Ta", "Ta", "Ta", "Ta", "Ta", "Ta", "Ta", "Ta", "N", "N", "N", "N", "Ta", "Ta", "Ta", "Ta", "N", "N", "N", "N", "Ta", "Ta", "Ta", "Ta", "N", "N", "N", "N", "Ta", "Ta", "Ta", "Ta", "Ta", "Ta", "Ta", "Ta", "Ta", "Ta", "Ta", "Ta", "Ta", "Ta", "Ta", "Ta", "N", "N", "N", "N", "Ta", "Ta", "Ta", "Ta", "N", "N", "N", "N", "Ta", "Ta", "Ta", "Ta", "N", "N", "N", "N", "Ta", "Ta", "Ta", "Ta", "Sb", "Sb", "Sb", "Sb", "Sb", "Sb", "Sb", "Sb", "Sb", "Sb", "Sb", "Sb", "Sb", "Sb", "Sb", "Sb", "Sb", "Sb", "Sb", "Sb", "Sb", "Sb", "Sb", "Sb", "Sb", "Sb", "Sb", "Sb", "Sb", "Sb", "Sb", "Sb", "Sb", "Sb", "Sb", "Sb", "Sb", "Sb", "Sb", "Sb", "Sb", "Sb", "Sb", "Sb", "Sb", "Sb", "Sb", "Sb", "Sb", "Sb", "Sb", "Sb", "Sb", "Sb"], "positions_angstrom": [[-11.287, -8.196, 5.5], [-9.356, -3.283, 5.5], [-13.218, -13.109, 5.5], [-7.426, 1.63, 5.5], [-13.908, -7.703, 5.998], [-11.977, -2.789, 5.998], [-2.83, 2.124, 5.998], [-4.76, -2.789, 5.998], [-10.931, -10.792, 6.497], [-9.0, -5.879, 6.497], [-5.138, 3.947, 6.497], [-7.069, -0.966, 6.497], [-14.158, -5.761, 6.634], [-6.941, -5.761, 6.634], [-16.089, -10.674, 6.634], [-5.01, -0.848, 6.634], [-12.064, -5.699, 6.986], [-10.133, -0.786, 6.986], [-13.994, -10.612, 6.986], [-2.916, -0.786, 6.986], [-10.567, -7.167, 7.172], [-8.636, -2.254, 7.172], [-12.498, -12.08, 7.172], [-6.705, 2.659, 7.172], [-16.331, -8.73, 7.468], [-9.115, -8.73, 7.468], [-5.253, 1.096, 7.468], [-7.184, -3.817, 7.468], [-14.188, -8.614, 7.834], [-12.257, -3.701, 7.834], [-3.11, 1.212, 7.834], [-5.041, -3.701, 7.834], [-12.04, -8.503, 8.128], [-10.11, -3.59, 8.128], [-13.971, -13.416, 8.128], [-8.179, 1.324, 8.128], [-14.381, -6.654, 8.697], [-7.164, -6.654, 8.697], [-16.311, -11.567, 8.697], [-5.233, -1.741, 8.697], [-10.115, -6.433, 9.16], [-8.184, -1.52, 9.16], [-12.046, -11.346, 9.16], [-6.253, 3.393, 9.16], [-14.387, -9.472, 9.782], [-12.456, -4.559, 9.782], [-3.309, 0.354, 9.782], [-5.24, -4.559, 9.782], [-12.249, -9.366, 10.05], [-10.319, -4.453, 10.05], [-1.171, 0.46, 10.05], [-8.388, 0.46, 10.05], [-17.317, -9.257, 10.332], [-10.103, -9.258, 10.333], [-6.242, 0.566, 10.324], [-8.176, -4.343, 10.324], [-13.899, -5.852, 10.641], [-6.691, -5.846, 10.639], [-15.829, -10.766, 10.644], [-4.754, -0.939, 10.642], [-12.45, -7.408, 10.952], [-10.539, -2.492, 10.959], [-14.386, -12.324, 10.97], [-3.309, -2.489, 10.972], [-10.319, -7.32, 11.193], [-8.396, -2.416, 11.171], [-12.245, -12.238, 11.188], [-6.449, 2.511, 11.167], [-15.387, -7.166, 11.441], [-8.187, -7.164, 11.415], [-4.315, 2.657, 11.427], [-6.256, -2.245, 11.432], [-10.487, -5.353, 11.997], [-8.559, -0.456, 11.958], [-12.377, -10.279, 11.995], [-1.306, -0.451, 12.006], [-13.472, -5.079, 12.61], [-6.294, -5.048, 12.605], [-15.447, -9.979, 12.615], [-4.369, -0.16, 12.616], [-10.465, -8.165, 13.22], [-8.555, -3.235, 13.192], [-12.406, -13.105, 13.2], [-6.6, 1.625, 13.175], [-15.536, -8.025, 13.441], [-8.332, -8.022, 13.434], [-4.449, 1.794, 13.444], [-6.419, -3.109, 13.452], [-13.394, -8.031, 13.645], [-11.497, -3.13, 13.608], [-2.331, 1.77, 13.606], [-4.288, -3.134, 13.643], [-11.88, -9.546, 13.946], [-9.987, -4.592, 13.944], [-0.832, 0.281, 14.033], [-8.087, 0.245, 13.858], [-10.397, -11.02, 14.232], [-8.47, -6.083, 14.176], [-4.583, 3.722, 14.176], [-6.552, -1.185, 14.249], [-13.552, -6.123, 14.436], [-6.389, -6.141, 14.449], [-15.468, -11.086, 14.482], [-4.449, -1.207, 14.47], [-11.532, -5.88, 14.761], [-9.648, -0.994, 14.644], [-13.485, -10.807, 14.625], [-2.425, -1.056, 14.643], [-14.723, -4.292, 16.662], [-14.56, -0.472, 16.828], [-17.248, -7.071, 16.64], [-18.879, -3.709, 16.77], [-21.014, -10.001, 17.327], [-22.442, -6.305, 17.095], [-24.769, -12.178, 17.007], [-20.501, -13.409, 16.153], [-23.643, -16.554, 17.215], [-17.863, -1.11, 17.534], [-13.341, -2.429, 18.461], [-16.007, -8.937, 18.429], [-16.855, -4.857, 18.507], [-19.421, -12.124, 18.609], [-20.272, -7.571, 18.52], [-22.944, -14.024, 18.298], [-23.523, -10.252, 18.742], [-26.988, -13.044, 18.688], [-15.496, -2.622, 20.983], [-11.114, -3.714, 20.983], [-18.974, -5.352, 20.983], [-14.592, -6.443, 20.983], [-22.452, -8.081, 20.983], [-18.07, -9.173, 20.983], [-25.93, -10.811, 20.983], [-21.548, -11.902, 20.983], [-25.026, -14.632, 20.983], [-13.734, -4.26, 22.493], [-14.638, -0.438, 22.493], [-17.212, -6.989, 22.493], [-18.116, -3.168, 22.493], [-20.69, -9.719, 22.493], [-21.594, -5.897, 22.493], [-24.168, -12.448, 22.493], [-19.786, -13.54, 22.493], [-23.264, -16.27, 22.493], [-17.258, -0.984, 24.764], [-12.876, -2.076, 24.764], [-15.45, -8.627, 24.764], [-16.354, -4.806, 24.764], [-18.928, -11.356, 24.764], [-19.832, -7.535, 24.764], [-22.406, -14.086, 24.764], [-23.31, -10.265, 24.764], [-26.788, -12.994, 24.764], [-15.496, -2.622, 26.274], [-11.114, -3.714, 26.274], [-18.974, -5.352, 26.274], [-14.592, -6.443, 26.274], [-22.452, -8.081, 26.274], [-18.07, -9.173, 26.274], [-25.93, -10.811, 26.274], [-21.548, -11.902, 26.274], [-25.026, -14.632, 26.274]]}, "structure_relaxed_by_DFT": {"cell_angstrom": [[-5.286, 4.913, 0.0], [-13.009, -14.74, 0.0], [0.0, 0.0, 31.774]], "elements": ["Ta", "Ta", "Ta", "Ta", "Ta", "Ta", "Ta", "Ta", "Ta", "Ta", "Ta", "Ta", "N", "N", "N", "N", "Ta", "Ta", "Ta", "Ta", "N", "N", "N", "N", "Ta", "Ta", "Ta", "Ta", "N", "N", "N", "N", "Ta", "Ta", "Ta", "Ta", "Ta", "Ta", "Ta", "Ta", "Ta", "Ta", "Ta", "Ta", "Ta", "Ta", "Ta", "Ta", "N", "N", "N", "N", "Ta", "Ta", "Ta", "Ta", "N", "N", "N", "N", "Ta", "Ta", "Ta", "Ta", "N", "N", "N", "N", "Ta", "Ta", "Ta", "Ta", "Ta", "Ta", "Ta", "Ta", "Ta", "Ta", "Ta", "Ta", "Ta", "Ta", "Ta", "Ta", "N", "N", "N", "N", "Ta", "Ta", "Ta", "Ta", "N", "N", "N", "N", "Ta", "Ta", "Ta", "Ta", "N", "N", "N", "N", "Ta", "Ta", "Ta", "Ta", "Sb", "Sb", "Sb", "Sb", "Sb", "Sb", "Sb", "Sb", "Sb", "Sb", "Sb", "Sb", "Sb", "Sb", "Sb", "Sb", "Sb", "Sb", "Sb", "Sb", "Sb", "Sb", "Sb", "Sb", "Sb", "Sb", "Sb", "Sb", "Sb", "Sb", "Sb", "Sb", "Sb", "Sb", "Sb", "Sb", "Sb", "Sb", "Sb", "Sb", "Sb", "Sb", "Sb", "Sb", "Sb", "Sb", "Sb", "Sb", "Sb", "Sb", "Sb", "Sb", "Sb", "Sb"], "positions_angstrom": [[-11.287, -8.196, 5.5], [-9.356, -3.283, 5.5], [-13.218, -13.109, 5.5], [-7.426, 1.63, 5.5], [-13.908, -7.703, 5.998], [-11.977, -2.789, 5.998], [-2.83, 2.124, 5.998], [-4.76, -2.789, 5.998], [-10.931, -10.792, 6.497], [-9.0, -5.879, 6.497], [-5.138, 3.947, 6.497], [-7.069, -0.966, 6.497], [-14.158, -5.761, 6.634], [-6.941, -5.761, 6.634], [-16.089, -10.674, 6.634], [-5.01, -0.848, 6.634], [-12.064, -5.699, 6.986], [-10.133, -0.786, 6.986], [-13.994, -10.612, 6.986], [-2.916, -0.786, 6.986], [-10.567, -7.167, 7.172], [-8.636, -2.254, 7.172], [-12.498, -12.08, 7.172], [-6.705, 2.659, 7.172], [-16.331, -8.73, 7.468], [-9.115, -8.73, 7.468], [-5.253, 1.096, 7.468], [-7.184, -3.817, 7.468], [-14.188, -8.614, 7.834], [-12.257, -3.701, 7.834], [-3.11, 1.212, 7.834], [-5.041, -3.701, 7.834], [-12.04, -8.503, 8.128], [-10.11, -3.59, 8.128], [-13.971, -13.416, 8.128], [-8.179, 1.324, 8.128], [-14.381, -6.654, 8.697], [-7.164, -6.654, 8.697], [-16.311, -11.567, 8.697], [-5.233, -1.741, 8.697], [-10.115, -6.433, 9.16], [-8.184, -1.52, 9.16], [-12.046, -11.346, 9.16], [-6.253, 3.393, 9.16], [-14.387, -9.472, 9.782], [-12.456, -4.559, 9.782], [-3.309, 0.354, 9.782], [-5.24, -4.559, 9.782], [-12.249, -9.366, 10.05], [-10.319, -4.453, 10.05], [-1.171, 0.46, 10.05], [-8.388, 0.46, 10.05], [-17.316, -9.26, 10.309], [-10.101, -9.262, 10.302], [-6.24, 0.569, 10.304], [-8.175, -4.352, 10.293], [-13.909, -5.867, 10.616], [-6.701, -5.872, 10.603], [-15.841, -10.793, 10.623], [-4.765, -0.956, 10.623], [-12.455, -7.411, 10.934], [-10.528, -2.491, 10.929], [-14.382, -12.325, 10.955], [-3.308, -2.489, 10.964], [-10.328, -7.331, 11.162], [-8.396, -2.42, 11.144], [-12.245, -12.249, 11.172], [-6.465, 2.493, 11.169], [-15.387, -7.175, 11.415], [-8.191, -7.185, 11.391], [-4.329, 2.636, 11.411], [-6.264, -2.257, 11.41], [-10.518, -5.374, 11.973], [-8.584, -0.459, 11.952], [-12.412, -10.289, 11.97], [-1.331, -0.465, 11.977], [-13.49, -5.093, 12.597], [-6.317, -5.085, 12.571], [-15.478, -9.998, 12.601], [-4.413, -0.185, 12.619], [-10.482, -8.185, 13.182], [-8.565, -3.267, 13.131], [-12.418, -13.112, 13.191], [-6.649, 1.608, 13.186], [-15.545, -8.041, 13.364], [-8.361, -8.047, 13.408], [-4.505, 1.781, 13.414], [-6.455, -3.14, 13.386], [-13.411, -8.027, 13.591], [-11.514, -3.147, 13.586], [-2.368, 1.76, 13.571], [-4.328, -3.157, 13.585], [-11.906, -9.528, 13.923], [-9.967, -4.618, 13.882], [-0.863, 0.266, 13.99], [-8.166, 0.218, 13.867], [-10.416, -11.005, 14.161], [-8.51, -6.102, 14.092], [-4.618, 3.722, 14.138], [-6.61, -1.207, 14.207], [-13.521, -6.161, 14.386], [-6.444, -6.11, 14.394], [-15.501, -11.111, 14.465], [-4.479, -1.285, 14.456], [-11.533, -5.83, 14.772], [-9.732, -1.049, 14.617], [-13.517, -10.79, 14.547], [-2.46, -1.051, 14.567], [-14.754, -4.839, 16.713], [-14.473, -1.006, 16.831], [-17.105, -7.452, 16.261], [-18.842, -4.116, 16.875], [-21.045, -10.28, 17.325], [-22.348, -6.492, 17.039], [-24.723, -12.433, 16.783], [-20.107, -13.409, 16.123], [-23.802, -17.862, 16.528], [-17.826, -1.544, 17.512], [-13.099, -2.995, 18.272], [-15.954, -9.16, 18.44], [-16.862, -5.443, 18.5], [-19.273, -12.235, 18.615], [-20.288, -7.85, 18.434], [-22.642, -14.469, 17.152], [-23.556, -10.646, 18.669], [-26.906, -13.422, 18.407], [-15.49, -3.044, 20.82], [-11.108, -4.136, 20.82], [-18.968, -5.774, 20.82], [-14.586, -6.866, 20.82], [-22.446, -8.503, 20.82], [-18.064, -9.595, 20.82], [-25.924, -11.233, 20.82], [-21.542, -12.325, 20.82], [-25.02, -15.054, 20.82], [-13.728, -4.682, 22.33], [-14.632, -0.861, 22.33], [-17.206, -7.412, 22.33], [-18.11, -3.59, 22.33], [-20.684, -10.141, 22.33], [-21.588, -6.32, 22.33], [-24.162, -12.871, 22.33], [-19.78, -13.962, 22.33], [-23.258, -16.692, 22.33], [-17.252, -1.407, 24.601], [-12.87, -2.498, 24.601], [-15.444, -9.049, 24.601], [-16.348, -5.228, 24.601], [-18.922, -11.779, 24.601], [-19.826, -7.958, 24.601], [-22.4, -14.508, 24.601], [-23.304, -10.687, 24.601], [-26.782, -13.417, 24.601], [-15.49, -3.044, 26.111], [-11.108, -4.136, 26.111], [-18.968, -5.774, 26.111], [-14.586, -6.866, 26.111], [-22.446, -8.503, 26.111], [-18.064, -9.595, 26.111], [-25.924, -11.233, 26.111], [-21.542, -12.325, 26.111], [-25.02, -15.054, 26.111]]}, "work_of_adhesion_is_capped": "The calculated work to part is larger than the metal's own work of cohesion, so the work of adhesion is the latter. The work to part is the interface's, and a margin of under about 0.1 J/m² doesn't settle which would break first.", "notes_on_the_results": {"warnings": ["The first layer's atoms have moved sideways against one another by 0.6 Å in rms, so that layer has turned or rearranged under the rest of the film, and the results are for that structure. In PET-MAD this placing takes 0.99 J/m² to part, against a median of 1.03 for all 16.", "The ceramic's top, from which the height is taken, is at its highest Ta, and 0.22 Å above the bare face's. Of the atoms in its outer 1 Å, 5 of 12 Ta have risen by 0.12 to 0.37 Å and 4 of 8 N have sunk by 0.12 to 0.16 Å. The rest have kept their heights within 0.1 Å.", "Relaxed from where they part, the two sides would give 1.46 J/m². The work to part is less, since a side lies lower when it's relaxed as it was first made."]}, "run_times": ["search of a film's placings with PET-MAD (162 atoms): 177 s on 16 vCPUs (AMD EPYC).", "r²SCAN+rVV10 relaxation of a slab (162 atoms): 2,619 s on 60 vCPUs (AMD EPYC).", "r²SCAN+rVV10 relaxation of a slab, 4 runs (54 to 108 atoms): 50 to 837 s each on 16 vCPUs (AMD EPYC, Intel Xeon)."]}